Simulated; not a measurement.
{"formula": "TlMgVO4", "space_group": "F-43m", "property": "spin–orbit splittings at the band edges", "method": {"name": "r²SCAN with spin–orbit coupling", "program": "dft", "known_error": "In our tests on 11 semiconductors with no atom heavier than tellurium, r²SCAN's split-off energies were typically 5% under the measured ones (in Carrier and Wei, arXiv:cond-mat/0403409), while its gaps are usually too narrow, and its spin splittings have had only one test against measurement (Sakano et al., arXiv:1205.3005)."}, "notes": ["The bands, and so the gap, were made self-consistent with spin–orbit coupling, with no atom moved.", "Coordinates of k are in the reciprocal axes of the conventional cell.", "The remaining notes are on the crystal's structure and ground state.", "In our tests on thirteen oxides of pentavalent V, the gap in r²SCAN was from 13% narrower than the measured one to 30% wider, and more often wider.", "With spin–orbit coupling a gap in r²SCAN is usually too narrow, so it needn't be nearer the real one than the gap without."], "values": {"r²SCAN_gap_without_the_coupling_eV": 3.94, "r²SCAN_gap_with_the_coupling_eV": 3.48, "valence_top_at": "Γ", "conduction_bottom_at": "near k = (0.58, 0.5, 0.42)", "valence_spin_splitting_meV": 0, "conduction_spin_splitting_meV": 62, "conduction_spin_splitting_coefficient_α_eV_Å": 0.36}, "structure": {"cell": {"a": 8.308}, "sites": [["Tl", "4a", 0, 0, 0], ["Mg", "4c", 0.25, 0.25, 0.25], ["V", "4b", 0.5, 0.5, 0.5], ["O", "16e", 0.3818, 0.3818, 0.3818]], "relaxed_in": "r²SCAN", "starting_structure": "a calculated one from the Alexandria database"}, "ground_state": {"method": "r²SCAN", "program": "dft", "energy_above_hull_meV_per_atom": 94, "magnetic_order": "none"}, "notes_on_the_results": {"notes": ["Without the coupling, neither edge is a threefold level that lies clear of the other bands, so no split-off energy is given.", "Spins at the valence edge: the band's two branches lie within 1 meV of each other. At Γ the level is fourfold, or nearly, so no one linear coefficient describes it.", "Spins at the conduction edge: the band's two branches lie 62 meV apart. The edge lies 0.089 Å⁻¹ from L, where time reversal makes them meet, and 16 meV lower than the band there. Near L they part by 2αk, with a linear coefficient α of 0.36 eV Å across [1 1 1] and next to nothing along it. The spins circle round the point at right angles to k, in Rashba's pattern. Their component along any one axis makes up at most 50% of their squared length, with each direction of k weighted by its splitting squared. The points that are equivalent to it, or nearly, have other axes, and over them all the share is 33%. Rashba's pattern makes up 100% of the spins' squared length, with the same weights."]}, "run_times": {"this_property": ["r²SCAN+SOC single point with band energies (7 atoms, 4×4×4 k-mesh, with a search for the band edges over many further k-points): 9 s on 16 vCPUs (Intel Xeon)."]}}